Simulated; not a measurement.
{"formula": "CsNaAs3", "space_group": "Fmmm", "property": "relaxed structure and formation energy", "method": {"name": "r²SCAN+rVV10", "program": "dft"}, "notes": ["A learned potential took the relaxation's first steps, and DFT finished it. No distortion of lower symmetry was looked for, except any that an order of spins or orbitals brings, so the crystal may be unstable against one.", "The hull is built from a list of measured and predicted phases of these elements, in the same method. Most of those were relaxed by a learned potential and then loosely by DFT, which in a few left the potential's cell as it was.", "The states at the Fermi level are averaged over about 0.1 eV.", "A label such as As1 counts that element's sites, in the structure's order.", "The formation energy is relative to bcc Cs, bcc Na and grey As.", "Our list of phases has no other structure of this formula, so none was compared."], "values": {"formation_energy_eV_per_atom": -0.453, "energy_above_hull_meV_per_atom": 67, "cohesive_energy_eV_per_atom": 2.67, "band_gap_eV": 0.0, "states_at_fermi_level_per_eV_per_atom": 0.09, "unenhanced_sommerfeld_coefficient_mJ_per_K2_per_mol_of_atoms": 0.22, "density_g_per_cm3": 4.03, "volume_Å3_per_atom": 31.34, "magnetic_order": "none", "dimensions_of_bonding": 3, "is_polar": false, "nearest_neighbours_Å": {"As–As": 2.38, "Na–As": 3.2, "Cs–As": 3.62}, "neighbours": {"Cs": "8 As (4 at 3.62 and 4 at 3.78 Å)", "Na": "10 As (2 at 3.20, 4 at 3.30 and 4 at 3.33 Å)", "As1": "2 As at 2.39 Å (127° apart), 2 Na at 3.20 Å and 4 Cs at 3.62 Å", "As2": "2 As at 2.38 and 2.39 Å (117° apart), 4 Na (2 at 3.30 and 2 at 3.33 Å) and 2 Cs at 3.78 Å"}, "lowest_mixture_of_other_formulas": [{"formula": "Cs2As3", "space_group": "Fmmm", "share_of_atoms": 0.333, "formation_energy_eV_per_atom": -0.591, "structure_is_from": "the Materials Project"}, {"formula": "NaAs", "space_group": "P2_1/c", "share_of_atoms": 0.333, "formation_energy_eV_per_atom": -0.509, "structure_is_from": "the Materials Project"}, {"formula": "Cs2NaAs7", "space_group": "P2_1/c", "share_of_atoms": 0.333, "formation_energy_eV_per_atom": -0.46, "structure_is_from": "the Materials Project"}], "energy_above_that_mixture_meV_per_atom": 67}, "structure": {"cell": {"a": 8.04, "b": 9.385, "c": 16.613}, "sites": [["Cs", "8f", 0.25, 0.25, 0.25], ["Na", "8h", 0, 0.2408, 0], ["As", "8i", 0, 0, 0.1362], ["As", "16n", 0.2338, 0, 0.4283]], "relaxed_in": "r²SCAN+rVV10", "before_relaxation": {"source": "a calculated one from the Open Quantum Materials Database", "space_group": "Fmmm", "cell": {"a": 8.167, "b": 9.561, "c": 16.76}, "sites": [["Cs", "8f", 0.25, 0.25, 0.25], ["Na", "8h", 0, 0.2402, 0], ["As", "8i", 0, 0, 0.1367], ["As", "16n", 0.2329, 0, 0.428]]}}, "notes_on_the_results": {"notes": ["Through its 10 As, Na shares faces with 4 Na, and edges with 4 Na. That count leaves out Cs.", "No moments survive from a start with parallel spins.", "It has no gap, as the valence and conduction bands overlap, by at least 0.27 eV."], "on_the_method": {"known_error": "On compounds with a large volume per atom in our tests, it missed measured formation enthalpies by 0.06 eV per atom and volumes by 1.7% on average. Its competing phases and elements may have used any of our builds. Put on one zero, their energies agreed within 0.13 meV per atom in nine of ten, but about one magnetic run in fifty ended in another state."}}, "run_times": {"relaxation_and_ground_state": ["The learned potential PET-MAD, first guess at the structure, which DFT may not use (10 atoms): 14 s on 4 vCPUs (AMD EPYC).", "r²SCAN+rVV10 single point, 2 runs (10 atoms): 17 s (135 k-points, light settings) and 26 s (32 k-points, spin-polarised) on 4 vCPUs (Intel Xeon).", "r²SCAN+rVV10 single point, 2 runs (10 atoms): 11 s (288 k-points) and 13 s (135 k-points, spin-polarised, light settings) on 16 vCPUs (Intel Xeon).", "r²SCAN+rVV10 relaxation (10 atoms, 128 k-points, 6 steps): 19 s on 16 vCPUs (Intel Xeon).", "r²SCAN+rVV10 single point with band energies, 3 runs (10 atoms, 189 k-points): from 14 s (bands at 11 k-points) to 24 s (bands at 137 k-points) on 16 vCPUs, summing to 61 s.", "Together these used 32 vCPU-minutes."]}}